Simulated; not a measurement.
{"formula": "Hf3ZrGa2", "space_group": "Fmm2", "property": "relaxed structure and formation energy", "method": {"name": "r²SCAN", "program": "dft", "known_error": "On alloys and other crystals with few anions or none in our tests, it missed measured formation enthalpies by 0.05 eV per atom and volumes by 1.5% on average. Its competing phases and elements may have used any of our builds. Put on one zero, their energies agreed within 0.13 meV per atom in nine of ten, but about one magnetic run in fifty ended in another state."}, "notes": ["A learned potential took the relaxation's first steps, and DFT finished it. No distortion of lower symmetry was looked for, except any that an order of spins or orbitals brings, so the crystal may be unstable against one.", "The values with spin–orbit coupling rest on a further run, with no atom moved. All the others leave it out.", "The hull is built from a list of measured and predicted phases of these elements, in the same method. Most of those were relaxed by a learned potential and then loosely by DFT, which in a few left the potential's cell as it was.", "In our tests the cohesive energies of 22 transition metals missed by 0.4 eV per atom on average, and a compound carries its elements' errors in proportion.", "The states at the Fermi level are averaged over about 0.1 eV.", "A label such as Hf1 counts that element's sites, in the structure's order.", "The formation energy is relative to hcp Hf, ω-Zr (lower in r²SCAN than its usual form) and α-Ga.", "Our list of phases has no other structure of this formula, so none was compared."], "structure": {"cell": {"a": 5.315, "b": 9.48, "c": 9.417}, "sites": [["Hf", "4a", 0, 0, 0], ["Hf", "8c", 0, 0.155, 0.3474], ["Zr", "4a", 0, 0, 0.693], ["Ga", "8b", 0.25, 0.25, 0.0971]], "relaxed_in": "r²SCAN", "before_relaxation": {"source": "a calculated one from the Open Quantum Materials Database", "space_group": "Fmm2", "cell": {"a": 5.353, "b": 9.502, "c": 9.415}, "sites": [["Hf", "4a", 0, 0, 0], ["Hf", "8c", 0, 0.1549, 0.3463], ["Zr", "4a", 0, 0, 0.6923], ["Ga", "8b", 0.25, 0.25, 0.0961]]}}, "values": {"formation_energy_eV_per_atom": -0.48, "energy_above_hull_meV_per_atom": 4, "cohesive_energy_eV_per_atom": 5.56, "band_gap_eV": 0.0, "states_at_fermi_level_per_eV_per_atom": 0.84, "unenhanced_sommerfeld_coefficient_mJ_per_K2_per_mol_of_atoms": 1.98, "density_g_per_cm3": 10.73, "volume_Å3_per_atom": 19.77, "magnetic_order": "none", "formation_energy_with_spin_orbit_eV_per_atom": -0.48, "band_gap_with_spin_orbit_eV": 0.0, "states_at_fermi_level_with_spin_orbit_per_eV_per_atom": 0.85, "dimensions_of_bonding": 3, "is_polar": true, "nearest_neighbours_Å": {"Ga–Ga": 2.66, "Hf–Ga": 2.85, "Zr–Ga": 2.86}, "neighbours": {"Hf1": "4 Ga at 2.87 Å, 3 Zr (1 at 2.89 and 2 at 3.22 Å) and 8 Hf (4 at 3.36, 2 at 3.57 and 2 at 3.59 Å)", "Hf2": "4 Ga at 2.85 Å, 7 Hf at 2.94 to 3.59 Å and 4 Zr (2 at 3.37, 1 at 3.57 and 1 at 3.58 Å)", "Zr": "4 Ga at 2.86 Å and 11 Hf at 2.89 to 3.58 Å", "Ga": "2 Ga at 2.66 Å, 6 Hf (4 at 2.85 and 2 at 2.87 Å) and 2 Zr at 2.86 Å"}, "lowest_mixture_of_other_formulas": [{"formula": "Hf2Ga", "space_group": "I4/mcm", "share_of_atoms": 0.5, "formation_energy_eV_per_atom": -0.466, "structure_is_from": "the Materials Project"}, {"formula": "Hf2Zr3Ga3", "space_group": "P6_3/mcm", "share_of_atoms": 0.444, "formation_energy_eV_per_atom": -0.564, "structure_is_by_analogy": true}, {"formula": "Hf", "share_of_atoms": 0.056}], "energy_above_that_mixture_meV_per_atom": 4}, "notes_on_the_results": {"notes": ["The relaxed crystal is itself among the listed phases, one from OQMD.", "No lower state came from starting with parallel or opposed spins."]}, "run_times": {"relaxation_and_ground_state": ["The learned potential PET-MAD, first guess at the structure, which DFT may not use (6 atoms): 14 s on 4 vCPUs (Intel Xeon).", "r²SCAN single point, 11 runs: from 17 s (6 atoms, 256 k-points, light settings) to 46 s (12 atoms, 128 k-points, spin-polarised, light settings) on 4 vCPUs (Intel Xeon), summing to 6.5 min.", "r²SCAN relaxation (6 atoms, 7×7×7 k-mesh, 5 steps): 37 s on 4 vCPUs (Intel Xeon).", "r²SCAN relaxation (6 atoms, 768 k-points, 5 steps): 22 s on 16 vCPUs (Intel Xeon).", "r²SCAN single point with band energies (6 atoms, 360 k-points, bands at 313 k-points): 22 s on 16 vCPUs (Intel Xeon).", "r²SCAN single point with density of states (6 atoms, 6×6×6 k-mesh, 12×12×12 k-mesh for the density of states): 41 s on 4 vCPUs (Intel Xeon).", "r²SCAN+SOC single point with density of states (6 atoms, 6×6×6 k-mesh, 12×12×12 k-mesh for the density of states): 57 s on 16 vCPUs (Intel Xeon).", "Together these used 59 vCPU-minutes."]}}